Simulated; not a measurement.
{"formula": "TbB2", "space_group": "P6/mmm", "property": "relaxed structure and ground state", "method": {"name": "rVV10", "program": "VASP 6.6.1", "in_general": "The crystal is relaxed with density functional theory in VASP, a plane-wave PAW code, using rVV10, a nonlocal van der Waals functional, with spin. DFT starts from a learned potential's guess (PET-MAD or PET-OMat) where that lies near the starting structure, and from the starting structure too where the guess goes far. A few collinear magnetic orders are tried wherever a moment survives, and the relaxation keeps the starting symmetry unless such an order lowers it. All this is at 0 K, for perfectly ordered crystals, without zero-point energy, spin–orbit coupling or a Hubbard U. VASP gives the energies, forces and stresses, and our own optimiser moves the atoms and the cell, with the stress corrected for the finite cutoff.", "caveats": ["Holding 4f in the core can leave false steps in formation energy against La and Lu, which keep it in the valence. We haven't measured them in rVV10. A frozen 4f shell overstates the lanthanides' contraction. In our r²SCAN tests against measured cells, insulators' volumes were typically 2% too large with Pr or Nd and 1 to 2% too small with Dy to Tm, against 0.5% too large with Y, La or Lu.", "Our PAW files hold the 4f electrons of Tb in the core, as those of a trivalent ion, so its 4f moments and levels are left out unless a method treats that shell by name."]}, "notes": ["Tb is calculated as trivalent, with its 4f electrons held in the core, so their moment and levels are left out.", "Holding 4f in the core can leave false steps in formation energy against La and Lu, which keep it in the valence. We haven't measured them in rVV10. A frozen 4f shell overstates the lanthanides' contraction. In our r²SCAN tests against measured cells, insulators' volumes were typically 2% too large with Pr or Nd and 1 to 2% too small with Dy to Tm, against 0.5% too large with Y, La or Lu."], "structure": {"cell": {"a": 3.308, "c": 3.936}, "sites": [["Tb", "1a", 0, 0, 0], ["B", "2d", "1/3", "2/3", 0.5]], "relaxed_in": "rVV10", "starting_structure": "a measured one from the Crystallography Open Database", "before_relaxation": {"space_group": "P6/mmm", "cell": {"a": 3.296, "c": 3.889}, "sites": [["Tb", "1a", 0, 0, 0], ["B", "2d", "1/3", "2/3", 0.5]]}}, "values": {"volume_Å3_per_atom": 12.44, "density_g_per_cm3": 8.04, "formation_energy_eV_per_atom": -0.478, "band_gap_eV": 0.0, "magnetic_order_without_4f_moments": "none"}, "measured": ["Measured at an unlisted temperature: a = 3.296 Å and c = 3.889 Å (High Temperatures-High Pressures 22, 453, 1990; COD 1510844). The relaxed volume is 1.9% larger."], "notes_on_the_results": {"notes": ["Relaxed TbB₂: space group P6/mmm, 3 atoms in the primitive cell, 12.44 Å³ per atom, 8.04 g/cm³", "Neighbours: Tb has 12 B at 2.74 Å and 6 Tb at 3.31 Å. B has 3 B at 1.91 Å and 6 Tb at 2.74 Å.", "Formation energy: −0.478 eV per atom, from hcp Tb (space group P6_3/mmc) and α-rhombohedral B (space group R-3m).", "Magnetism: no moments. No lower state came from starting with parallel spins. Tb's 4f moment is left out, since its 4f electrons are held in the core.", "Band gap (rVV10): none, so it is a metal. The density of states at the Fermi level, averaged over about 0.1 eV, is 0.36 per eV per atom."]}, "run_times": {"this_calculation": ["VASP, rVV10 single point, 3 runs (3 atoms, light settings): from 9 s (180 k-points, spin-polarised) to 13 s (800 k-points) on 16 vCPUs, summing to 35 s.", "The learned potential PET-OMat, finite-difference Hessian to precondition DFT's relaxation, 2 runs (3 atoms): 10 s each on 4 vCPUs (AMD EPYC).", "VASP, rVV10 relaxation, 2 runs (3 atoms, 3 steps): 37 s (648 k-points) and 48 s (3,584 k-points) on 16 vCPUs (AMD EPYC).", "VASP, rVV10 single point with band energies (3 atoms, 1,440 k-points, bands at 248 k-points): 18 s on 16 vCPUs (AMD EPYC).", "Together these used 38 vCPU-minutes."]}}